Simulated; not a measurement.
{"formula": "Rb3P6N11", "space_group": "P4_132", "property": "band gap", "method": {"name": "HSE06, without phonons or spin–orbit coupling, but for the values that name the coupling", "program": "dft", "known_error": "In our tests on crystals other than halides to which it gave 4 to 6 eV, HSE06 missed 14 measured band gaps by 0.4 eV on average, nearly always too narrow, and 28 edges of absorption by as much, either way."}, "values": {"band_gap_eV": 5.32, "gap_type": "direct", "valence_top_at": "Γ", "conduction_bottom_at": "Γ", "least_direct_gap_eV": 5.32, "band_gap_with_spin_orbit_eV": 5.32}, "structure": {"cell": {"a": 10.525}, "sites": [["Rb", "4a", 0.375, 0.375, 0.375], ["Rb", "8c", 0.7619, 0.7619, 0.7619], ["P", "24e", 0.0405, 0.8206, 0.5475], ["N", "8c", 0.1994, 0.1994, 0.1994], ["N", "12d", 0.125, 0.1914, 0.4414], ["N", "24e", 0.0109, 0.3466, 0.2767]], "relaxed_in": "r²SCAN", "starting_structure": "a calculated one from the Materials Project"}, "ground_state": {"method": "r²SCAN", "program": "dft", "energy_above_hull_meV_per_atom": 0, "band_gap_eV": 4.5, "magnetic_order": "none"}, "notes_on_the_results": {"notes": ["Spin–orbit coupling doesn't change the gap in r²SCAN on this structure, and so is taken not to change HSE06's."]}, "run_times": {"this_property": ["HSE06 single point with band energies (80 atoms, 4 k-points, bands at 2 k-points): 35 s on 32 vCPUs (AMD EPYC).", "r²SCAN+SOC single point with band energies (80 atoms, 3×3×3 k-mesh, with a search for the band edges over many further k-points): 6.3 min on 16 vCPUs (AMD EPYC).", "Together these used 2.0 vCPU-hours.", "Of these, the runs added for a study of the band edges with spin–orbit coupling (methods run: r²SCAN+SOC) used 1.7 vCPU-hours.", "A calculation may also rest on runs that weren't added for it."]}}